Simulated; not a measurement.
{"formula": "Rb2MgNiF6", "space_group": "P4/mmm", "property": "effective masses", "method": {"name": "r²SCAN+U without spin–orbit coupling or phonons, as the bare bands' conductivity masses, averaged over each edge's carriers at 300 K", "program": "The DFT code and BoltzTraP2 26.3.1"}, "notes": ["A carrier's mass is the harmonic mean over directions.", "The distance to the next band is the least at one k-point, among the states within 0.1 eV of the edge.", "The moments are held in their order, which a real crystal may have lost at 300 K. Another order, even of nearly the same energy, can halve or double a heavy mass.", "Values are capped at 50 mₑ. A heavier mass is only rough, and the interpolation's noise can make it far too light.", "These masses can depend strongly on the U, and with the same U two codes differed by a quarter in one of our tests. Real carriers in such a crystal may hop as small polarons, which are left out.", "The remaining notes are on the crystal's structure and ground state.", "In our tests on five chlorides and bromides, the gap in r²SCAN with a U was up to 1.5 eV too narrow. We have tested no fluoride, whose gap may be several eV too narrow.", "r²SCAN+U can choose the wrong magnetic order, or give one to a crystal that really has none."], "caution": "Some of these results are doubtful; see the notes after them.", "values": {"electron_mass_mₑ": "over 50", "electron_masses_by_direction_mₑ": {"in the ab plane": "over 50", "along c": "over 50"}, "electron_density_of_states_mass_mₑ": 23, "effective_density_of_conduction_states_at_300_K_per_cm3": 2.8e+21, "distance_to_the_next_conduction_band_of_its_spin_eV": 0.0, "hole_mass_mₑ": 18, "hole_masses_by_direction_mₑ": {"in the ab plane": 42, "along c": 8.5}, "hole_density_of_states_mass_mₑ": 20, "effective_density_of_valence_states_at_300_K_per_cm3": 2.3e+21, "distance_to_the_next_valence_band_of_its_spin_eV": 0.0}, "structure": {"cell": {"a": 5.749, "c": 4.072}, "sites": [["Rb", "2e", 0, 0.5, 0.5], ["Mg", "1a", 0, 0, 0], ["Ni", "1c", 0.5, 0.5, 0], ["F", "1b", 0, 0, 0.5], ["F", "1d", 0.5, 0.5, 0.5], ["F", "4j", 0.2486, 0.2486, 0]], "relaxed_in": "r²SCAN+U (U = 2.4 eV on Ni)", "starting_structure": "a calculated one, made by putting other elements into a structure from the Materials Project or the Crystallography Open Database and relaxing it with the learned potential PET-OMat"}, "ground_state": {"method": "r²SCAN+U", "program": "dft", "energy_above_hull_meV_per_atom": 1, "magnetic_order": "antiferromagnetic"}, "notes_on_the_results": {"notes": ["Electrons: 78 mₑ in the ab plane and 86 along c, with a harmonic mean of 80. Their density-of-states mass, with all bands and valleys, is 23.2 mₑ. At the edge's own wavevector, the next band of its spin lies 0.04 eV higher. Among the states within 0.1 eV of the edge, that vertical distance falls to zero.", "Two bands of one spin meet at the valence top, to within 5 meV.", "The magnetic cell is twice as large as the crystal's primitive cell. That folds the bands, so the next band can be the same one, brought from another wavevector."], "on_the_method": {"known_error": "We have no test on magnets or on bands as narrow as its electrons' and holes', whose masses depend strongly on the functional and the U, and whose real carriers often hop as small polarons."}}, "run_times": {"this_property": ["r²SCAN+U single point with band energies, 4 runs (20 atoms, 192 k-points, spin-polarised): from 12 s (bands at 27 k-points) to 2.9 min (bands at 320 k-points) on 16 vCPUs, summing to 4.2 min.", "BoltzTraP2, band interpolation and Boltzmann transport (20 atoms, 14 bands, 65 irreducible k-points): 7 s on 4 vCPUs (Intel Xeon).", "Together these used 68 vCPU-minutes."]}}